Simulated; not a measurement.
{"formula": "CoSe2", "space_group": "Pnnm", "property": "band gap", "method": {"name": "HSE06, without phonons or spin–orbit coupling", "program": "dft"}, "notes": ["HSE06 exaggerates a metal's splitting of the spins, and can make a half-metal of one that really has no such gap, or no moments.", "The calculation keeps the crystal's symmetry, so it could miss a gap that needs orbitals or charges to order, or atoms to pair.", "The remaining notes are on the crystal's structure and ground state.", "Without a U, r²SCAN can turn an insulating sulfide or selenide with moments into a metal, as r²SCAN did GaV₄S₈ in our tests, though most such metals had no gap in HSE06 either.", "r²SCAN can give a metal moments that are too large, or that the real one lacks, and can choose the wrong order."], "caution": "Some of these results are doubtful; see the notes after them.", "values": {"band_gap_eV": 0.0, "gap_of_one_spin_eV": 2.0}, "measured": ["Measured on CoSe2 (pyrite, Pa-3): band gap 0 eV (a metal, no gap).", "Measured on CoSe2 (Pa-3): band gap 0 eV (a metal, no gap).", "Measured on CoSe2 (phase not stated): band gap 0 eV (a metal, no gap)."], "structure": {"cell": {"a": 4.854, "b": 5.884, "c": 3.656}, "sites": [["Co", "2a", 0, 0, 0], ["Se", "4g", 0.2058, 0.375, 0]], "relaxed_in": "r²SCAN", "starting_structure": "a calculated one from the Materials Project"}, "ground_state": {"method": "r²SCAN", "program": "dft", "energy_above_hull_meV_per_atom": 0, "band_gap_eV": 0.0, "magnetic_order": "ferromagnetic"}, "notes_on_the_results": {"notes": ["It is a half-metal in HSE06: the minority spin has a gap of 2.00 eV, with the Fermi level about 1.0 eV above the gap's lower edge.", "In r²SCAN it is a half-metal too."], "on_the_method": {"known_error": "In our tests HSE06 and r²SCAN disagreed on which magnets are half-metals, as on Co₂MnSi and Co₂FeSi, and we have no test of one spin's gap against measurement."}}, "run_times": {"this_property": ["HSE06 single point with band energies, 2 runs (6 atoms, 180 k-points, bands at 10 k-points, spin-polarised): 2.9 to 7.0 min each on 16 vCPUs.", "PBEsol+U single point, 2 runs (6 atoms, 36 k-points, spin-polarised): 6 to 11 s each on 4 vCPUs (Intel Xeon).", "PBEsol+U search for the lowest filling of the orbitals (6 atoms, 36 k-points, spin-polarised, light settings): 9 s on 4 vCPUs (Intel Xeon).", "Together these used 2.7 vCPU-hours."]}}